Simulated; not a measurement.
{"formula": "CaMnNiP2", "space_group": "I-4m2", "property": "Bader charges", "method": {"name": "r²SCAN, with Bader's analysis of the density", "program": "our DFT code", "known_error": "In our tests on over 100 crystals, our DFT code's and VASP's mean charges of an element differed by 0.01 e in the median, and by about 0.3 e at most, in perchlorates, where our DFT code's match a calculation with all the electrons."}, "notes": ["A Bader charge is not an oxidation state: in a salt it's usually smaller, and in an alloy it also counts how the atoms share the space.", "Our own script averages the atoms' charges, and gives any maximum of the density on a bond between two like atoms of a non-metal or metalloid to those atoms.", "Electrons between the atoms, as in an electride, count as an atom's unless the density has a maximum there.", "The remaining notes are on the crystal's structure and ground state.", "r²SCAN can give a metal moments that are too large, or that the real one lacks, and can choose the wrong order."], "values": {"mean_charges_e": {"Ca": 1.39, "Mn": 0.7, "Ni": -0.05, "P": -1.02}, "mean_basin_volumes_Å3": {"Ca": 12.5, "Mn": 11.5, "Ni": 12.9, "P": 19.7}}, "structure": {"cell": {"a": 3.92, "c": 9.918}, "sites": [["Ca", "2a", 0, 0, 0], ["Mn", "2c", 0, 0.5, 0.25], ["Ni", "2d", 0, 0.5, 0.75], ["P", "4e", 0, 0, 0.3764]], "relaxed_in": "r²SCAN", "starting_structure": "a calculated one from the Alexandria database"}, "ground_state": {"method": "r²SCAN", "program": "our DFT code", "energy_above_hull_meV_per_atom": 87, "magnetic_order": "ferromagnetic"}, "run_times": {"this_property": ["Our DFT code, r²SCAN single point with Bader charges (5 atoms, 1,200 k-points, spin-polarised): 56 s on 4 vCPUs (AMD EPYC)."]}}